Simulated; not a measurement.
{"formula": "PdBiSb", "space_group": "F-43m", "property": "Mössbauer parameters", "of": {"nucleus": "121Sb"}, "method": {"name": "r²SCAN+rVV10", "program": "dft", "known_error": "In our tests its isomer shifts missed 16 measured ones by 0.5 mm/s on average, and its quadrupole couplings missed 83 measured ones of various elements, three of them Sb's, by 10% in the median."}, "notes": ["The parameters are for atoms at rest. Velocities are for the γ ray of 37.13 keV.", "The isomer shift is against InSb, from the density at the nucleus by a straight line that is fitted to the measured shifts of 16 sites. In our tests that line put InSb itself at +0.47 mm/s, and not at zero. How well it ranks similar crystals hasn't been tested.", "The values leave out spin–orbit coupling."], "caution": "The crystal's structure or ground state is in some doubt; see the notes after the results.", "structure": {"cell": {"a": 6.668}, "sites": [["Pd", "4a", 0, 0, 0], ["Bi", "4c", 0.25, 0.25, 0.25], ["Sb", "4d", 0.75, 0.75, 0.75]], "relaxed_in": "r²SCAN+rVV10", "starting_structure": "a calculated one from the Alexandria database"}, "values": {"sites": {"Sb": {"isomer_shift_mm_per_s": -2.33, "quadrupole_coupling_mm_per_s": 0}}}, "ground_state": {"method": "r²SCAN+rVV10", "program": "dft", "energy_above_hull_meV_per_atom": 57, "magnetic_order": "none"}, "notes_on_the_results": {"notes": ["By Löwdin's projections, Sb's valence shell holds 1.77 s and 3.32 p electrons. These counts move charge from anions to cations, so they compare only between sites with like neighbours, and to about 0.03 electron. In a few test crystals an s electron was worth about −19 mm/s of shift, and a p electron +1.", "The remaining notes are on the crystal's structure and ground state.", "Another structure of this formula, one built by analogy with a form of PtBiSb, in space group P2_13, lies 39 meV per atom below the crystal."]}, "run_times": {"this_property": ["r²SCAN+rVV10 single point with electric field gradients, 2 runs (3 atoms): 14 s (17×17×17 k-mesh) and 28 s (24×24×24 k-mesh) on 4 vCPUs (AMD EPYC).", "r²SCAN+rVV10 single point (3 atoms, 14×14×14 k-mesh): 10 s on 4 vCPUs (AMD EPYC).", "Together these used 3.5 vCPU-minutes."]}}